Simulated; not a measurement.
{"formula": "CuNiF4", "space_group": "P2_1/c", "property": "lattice thermal conductivity", "of": {"temperature_K": 300}, "method": {"name": "the phonons' Boltzmann equation with three-phonon, four-phonon and isotope scattering but none by spins, and wave-like tunnelling between branches, on forces from r²SCAN+U", "program": "The DFT code, phono3py 4.13 and FourPhonon 1.3, with our own scripts for the force constants", "known_error": "In our test of r²SCAN near 300 K on 44 crystals that are bonded in three dimensions, it lay typically 13% above single crystals' measured values and 50% above polycrystals', and one in ten was off by a factor of 2. None of those was a metal or a magnet, or held hydrogen."}, "notes": ["The crystal is taken as perfectly ordered, and any mixing of its elements on one kind of site, as in a solid solution, would usually lower the conductivity, and greatly if their masses differ widely.", "The conductivity is a mean over directions, for the perfect lattice as it is at 0 K, whether or not that survives to this temperature.", "The force constants were fitted to the forces in 118 randomly displaced supercells, with Born charges found by perturbation theory with PBEsol+U, on the crystal as relaxed in that, with a U of 7 eV on Cu and 6.2 eV on Ni.", "The forces are those of the antiferromagnetic state that was calculated, at 0 K. Heat that the spins carry is left out, and so is their scattering of phonons. That scattering would lower the lattice's part, above all where the spins are disordered. In our test at 300 K, MnF₂, MnO and MnTe, and NiO and Fe₂O₃ with a U, came out at 0.7 to 1.4 times their measured conductivities, but Cr₂O₃ at 3.4 times.", "The strongest bonds set the cubic forces' share, which says little of a loosely held atom.", "The carriers' medians are weighted by the heat that each mode carries, and that of the free path needn't be the product of the other two. These medians follow whichever modes still carry the heat, so more scattering can raise them.", "Branches are counted from the lowest at each wavevector.", "The phonons' mesh has 729 wavevectors, and a listed mode's share of the heat is that of all its equivalent wavevectors together. The modes nearest Γ also stand for the longer waves that the mesh misses, so their shares, and those of the lowest frequencies, depend on the mesh.", "Tunnelling between branches is in the conductivity, and is left out of the shares of the heat and of the medians.", "An element's sites are numbered in the order in which the structure lists them.", "The heat capacity and the diffusivity too are the vibrations' alone.", "Wavevectors q are in the reciprocal axes of the conventional cell.", "The remaining notes are on the crystal's structure and ground state.", "r²SCAN+U can choose the wrong magnetic order, or give one to a crystal that really has none."], "caution": "The crystal's structure or ground state is in some doubt; see the notes after the results.", "structure": {"cell": {"a": 5.467, "b": 4.605, "c": 5.699, "beta": 110.53}, "sites": [["Cu", "2a", 0, 0, 0], ["Ni", "2d", 0.5, 0, 0.5], ["F", "4e", 0.1611, 0.2068, 0.3795], ["F", "4e", 0.3448, 0.696, 0.6621]], "relaxed_in": "r²SCAN+U (U = 2.4 eV on Ni)", "starting_structure": "a guess, made by putting other elements into another crystal's structure, and relaxing or resizing it with learned potentials"}, "values": {"conductivity_W_per_m_K": 6.3, "conductivity_by_axis_W_per_m_K": {"a": 7.7, "b": 5.7, "c": 5.3}, "principal_conductivities_W_per_m_K": [5.3, 5.7, 7.9], "isotopically_pure_conductivity_W_per_m_K": 6.3, "conductivity_in_100_nm_grains_W_per_m_K": 5.0, "conductivity_by_axis_within_one_100_nm_grain_W_per_m_K": {"a": 6.2, "b": 4.5, "c": 4.2}, "frequency_below_which_heat_is_carried_in_100_nm_grains_cm-1": {"50%": 90, "90%": 214}, "percent_of_heat_by_the_lowest_three_branches_in_100_nm_grains": 58, "lattice_thermal_diffusivity_mm2_per_s": 2.0, "isochoric_heat_capacity_MJ_per_m3_K": 3.13, "heat_carriers": {"median_free_path_nm": 16, "median_speed_km_per_s": 2.7, "median_lifetime_ps": 5.4, "percent_of_heat_capacity_that_carries_half_the_heat": 2.0}, "frequency_below_which_heat_is_carried_cm-1": {"50%": 77, "90%": 196}, "percent_of_heat_by_frequency_cm-1": {"0 to 50": 28, "50 to 100": 37, "100 to 150": 16, "150 to 200": 9, "200 to 250": 4, "250 to 300": 2, "over 300": 3}, "percent_of_heat_by_branch": {"1": 30, "2": 21, "3": 14, "4": 6, "5": 3, "6": 4, "7 to 36": 22}, "modes_that_carry_the_most_heat": [{"branch": 3, "at": "q = (1/9, 0, 0)", "equivalent_wavevectors": 2, "frequency_cm-1": 46, "speed_km_per_s": 6.2, "lifetime_ps": 18, "percent_of_heat": 1.8}, {"branch": 1, "at": "q = (1/9, 0, 0)", "equivalent_wavevectors": 2, "frequency_cm-1": 20, "speed_km_per_s": 2.9, "lifetime_ps": 81, "percent_of_heat": 1.6}, {"branch": 1, "at": "q = (0, 0, 1/9)", "equivalent_wavevectors": 2, "frequency_cm-1": 19, "speed_km_per_s": 2.6, "lifetime_ps": 100, "percent_of_heat": 1.6}, {"branch": 1, "at": "q = (0, 1/9, 1/9)", "equivalent_wavevectors": 4, "frequency_cm-1": 26, "speed_km_per_s": 2.8, "lifetime_ps": 43, "percent_of_heat": 1.6}, {"branch": 3, "at": "q = (1/9, 1/9, 0)", "equivalent_wavevectors": 4, "frequency_cm-1": 67, "speed_km_per_s": 6.0, "lifetime_ps": 8.8, "percent_of_heat": 1.4}, {"branch": 3, "at": "q = (1/9, 0, −1/9)", "equivalent_wavevectors": 2, "frequency_cm-1": 44, "speed_km_per_s": 5.4, "lifetime_ps": 19, "percent_of_heat": 1.4}, {"branch": 3, "at": "q = (0, 1/9, 0)", "equivalent_wavevectors": 2, "frequency_cm-1": 42, "speed_km_per_s": 5.1, "lifetime_ps": 18, "percent_of_heat": 1.4}, {"branch": 3, "at": "q = (0, 0, 1/9)", "equivalent_wavevectors": 2, "frequency_cm-1": 39, "speed_km_per_s": 5.7, "lifetime_ps": 17, "percent_of_heat": 1.3}], "heat_capacity_weighted_anharmonic_linewidth_percent_of_frequency": 2.4, "cubic_forces_at_classical_thermal_displacements_percent_of_harmonic": 20, "four_phonon_percent_of_heat_carrying_phonons_scattering": 9, "tunnelling_percent_of_conductivity": 8}, "ground_state": {"method": "r²SCAN+U", "program": "dft", "energy_above_hull_meV_per_atom": 6, "magnetic_order": "antiferromagnetic"}, "notes_on_the_results": {"notes": ["The direction of the lowest principal value lies 5° from c.", "The conductivity would be 10% higher without four-phonon scattering, and unchanged in the relaxation-time approximation.", "Our own correction for the longest sound waves, which phono3py's mesh samples poorly, gives 9% of the conductivity.", "The grains' walls are taken to scatter every phonon. The conductivity in grains includes 0.49 W/(m K) of tunnelling, which was calculated again with the walls' scattering added to the modes' widths. The values by axis within one grain include tunnelling.", "Tunnelling isn't calculated again for the mean values without four-phonon scattering and with one isotope of each element, but is held at 0.48 W/(m K).", "By the fitted force constants, the lowest optical mode at Γ is 64 cm⁻¹, with 100% of its kinetic energy on F (57% on F1 and 43% on F2); and the lowest mode of the waves that double the cell, at q = (0, 0, 1/2), is 75 cm⁻¹, moving the atoms mostly along a, with 37% of its kinetic energy on Cu, 36% on F (19% on F1 and 17% on F2) and 26% on Ni. A mode can be low because its atoms are heavy, so these shares needn't show which atom is held most loosely.", "A separate calculation of its harmonic spectrum, by frozen waves, found no imaginary mode at its own wavevectors.", "The remaining notes are on the crystal's structure and ground state.", "The crystal has moments on Cu, which has no U, and in our tests on such compounds the gap in r²SCAN+U was typically a third of HSE06's."]}, "run_times": {"this_property": ["Drawing of randomly displaced supercells: 2 s on 4 vCPUs (AMD EPYC).", "r²SCAN+U single point, 122 runs (spin-polarised): from 16 s (36 atoms, 16 k-points) to 2.2 min (60 atoms, 36 k-points) on 16 vCPUs, summing to 68 min.", "PBEsol+U single point, 4 runs (12 atoms, spin-polarised): from 9 s (36 k-points, light settings) to 18 s (72 k-points) on 4 vCPUs (AMD EPYC), summing to 51 s.", "PBEsol+U single point (12 atoms, 294 k-points, spin-polarised): 18 s on 16 vCPUs (AMD EPYC).", "PBEsol+U search for the lowest filling of the orbitals, 2 runs (12 atoms, 24 k-points, spin-polarised, light settings): 11 s each on 4 vCPUs (AMD EPYC).", "PBEsol+U relaxation (12 atoms, 72 k-points, spin-polarised, 5 steps): 11 s on 16 vCPUs (AMD EPYC).", "PBEsol+U single point with band energies, 2 runs (12 atoms, 294 k-points, spin-polarised): 16 s (bands at 82 k-points) and 26 s (bands at 236 k-points) on 16 vCPUs (AMD EPYC).", "PBEsol+U DFPT permittivity and Born charges with their ground state (12 atoms, 72 k-points, further k-points of its own for the field's response, spin-polarised): 25 s on 16 vCPUs (AMD EPYC).", "phono3py and FourPhonon, phonon Boltzmann transport with three-phonon scattering and randomly sampled four-phonon processes, after a fit of force constants to given forces (12 atoms, 729 three-phonon q-points): 7.8 min on 16 vCPUs (Intel Xeon).", "Together these used 21 vCPU-hours."]}}